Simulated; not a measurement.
{"formula": "Ba2CuAsP", "space_group": "Pmmn", "property": "electric field gradients and quadrupole couplings", "method": {"name": "r²SCAN+rVV10", "program": "dft", "known_error": "In our tests on 74 crystals, 83 quadrupole couplings of various elements lay typically 10% from the measured ones, and within 25% four times in five, though small ones can be far off."}, "notes": ["The gradients are for atoms at rest. Vzz is the tensor's principal value of largest size. A coupling is the size of eQVzz/h, for the isotope's tabulated quadrupole moment Q (Stone, IAEA, INDC(NDS)-0833, 2021)."], "caution": "Some of these results are doubtful; see the notes after them.", "structure": {"origin_choice": 2, "cell": {"a": 4.081, "b": 8.784, "c": 7.951}, "sites": [["Ba", "4e", 0.25, 0.0256, 0.2453], ["Cu", "2a", 0.25, 0.25, 0.601], ["As", "2a", 0.25, 0.25, 0.8975], ["P", "2b", 0.25, 0.75, 0.5362]], "relaxed_in": "r²SCAN+rVV10", "starting_structure": "a calculated one from the Alexandria database"}, "values": {"sites": {"Ba": {"Vzz_1e21_V_per_m2": 4.78, "asymmetry": 0.53, "isotope": "137Ba", "quadrupole_coupling_size_MHz": 27.3, "highest_NQR_line_MHz": 14.3}, "Cu": {"Vzz_1e21_V_per_m2": 6.38, "asymmetry": 0.05, "Vzz_axis": "along b", "isotope": "63Cu", "quadrupole_coupling_size_MHz": 33.9, "highest_NQR_line_MHz": 17.0}, "As": {"Vzz_1e21_V_per_m2": 18.9, "asymmetry": 0.5, "isotope": "75As", "quadrupole_coupling_size_MHz": 142, "highest_NQR_line_MHz": 74.1}, "P": {"Vzz_1e21_V_per_m2": -3.08, "asymmetry": 0.55}}}, "ground_state": {"method": "r²SCAN+rVV10", "program": "dft", "energy_above_hull_meV_per_atom": 61, "magnetic_order": "none"}, "notes_on_the_results": {"notes": ["By Löwdin's projections, Cu's d orbitals hold 9.68 electrons, and dxy + dx²−y² − (dxz + dyz)/2 − dz² is −0.13, with z along the axis of Vzz. These counts move charge from anions to cations, so they compare only between sites with like neighbours, and to about 0.03 electron. A positive imbalance makes Vzz more positive, but uneven p orbitals, which aren't counted, often outweigh it.", "At Ba, As and P, a coarser mesh of k-points may change the gradient by up to a quarter, or by 0.04 × 10²¹ V/m² where it is small."]}, "run_times": {"this_property": ["r²SCAN+rVV10 single point with electric field gradients, 2 runs (10 atoms): 19 s (660 k-points) and 34 s (1,440 k-points) on 16 vCPUs (AMD EPYC).", "r²SCAN+rVV10 single point (10 atoms, 288 k-points): 24 s on 16 vCPUs (AMD EPYC).", "Together these used 21 vCPU-minutes."]}}